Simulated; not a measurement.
{"formula": "Y2NiB4O10", "space_group": "P2_1/c", "property": "band gap", "method": {"name": "HSE06, without phonons or spin–orbit coupling", "program": "dft", "known_error": "In our tests on 44 magnetic insulators of 3d metals, HSE06 missed the measured gap, mostly an edge of absorption, by 0.7 eV on average, and was usually too wide."}, "notes": ["The least direct gap is taken within one spin.", "HSE06's band edges were sought on its k-mesh, at points where the ground state's bands lie at or near their edges, and where its own levels pointed to a narrower gap. So a place that symmetry doesn't fix is usually taken from those bands, and is only rough.", "Excitations within a partly filled d shell can absorb light far below this gap.", "Coordinates of k are in the reciprocal axes of the conventional cell.", "The remaining notes are on the crystal's structure and ground state.", "r²SCAN+U can choose the wrong magnetic order, or give one to a crystal that really has none."], "caution": "The crystal's structure or ground state is in some doubt; see the notes after the results.", "structure": {"cell": {"a": 4.516, "b": 7.241, "c": 9.372, "beta": 91.37}, "sites": [["Y", "4e", 0.0041, 0.1011, 0.6653], ["Ni", "2a", 0, 0, 0], ["B", "4e", 0.4639, 0.0966, 0.1601], ["B", "4e", 0.4716, 0.7363, 0.0856], ["O", "4e", 0.2236, 0.5964, 0.3344], ["O", "4e", 0.2509, 0.6095, 0.0401], ["O", "4e", 0.3222, 0.5913, 0.6423], ["O", "4e", 0.3285, 0.1714, 0.2939], ["O", "4e", 0.3326, 0.2061, 0.0362]], "relaxed_in": "r²SCAN+U (U = 2.4 eV on Ni)", "starting_structure": "a guess, made by putting other elements into another crystal's structure, and relaxing or resizing it with learned potentials"}, "values": {"band_gap_eV": 5.25, "gap_type": "between opposite spins", "valence_top_at": "zone-boundary point k = (0.5, 0, 0)", "conduction_bottom_at": "Γ", "least_direct_gap_eV": 5.68, "least_direct_gap_at": "near k = (0.28, 0, 0.28)", "sizes_of_the_largest_moments_within_atomic_spheres_μB": {"Ni": 1.69}}, "ground_state": {"method": "r²SCAN+U", "program": "dft", "energy_above_hull_meV_per_atom": 0, "band_gap_eV": 3.93, "magnetic_order": "ferromagnetic", "kind_of_order_is_decided_in_this_method": false}, "notes_on_the_results": {"notes": ["The valence top is in the majority spin, and the conduction bottom in the other.", "The remaining notes are on the crystal's structure and ground state.", "The magnetic order is undecided, since the lowest states are too close to rank with confidence.", "The gap depends on the order: in r²SCAN+U and on the same k-points, another state, with opposed spins and no net moment, has a gap that is 0.09 eV wider."]}, "run_times": {"this_property": ["HSE06 single point with band energies (34 atoms, 16 k-points, bands at 6 k-points, spin-polarised): 42 s on 16 vCPUs (AMD EPYC)."]}}